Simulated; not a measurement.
{"formula": "PrCuO2", "space_group": "R-3m", "property": "effective masses", "method": {"name": "r²SCAN without spin–orbit coupling or phonons, as the bare bands' conductivity masses, averaged over each edge's carriers at 300 K", "program": "Our DFT code and BoltzTraP2 26.3.1", "known_error": "We have no test with 4f electrons in the core, and in our tests against HSE06 with spin–orbit coupling, r²SCAN's mean masses were 8% off for the electrons of 12 semiconductors and 13% off for the holes of nine, which were mostly too light."}, "notes": ["A carrier's mass is the harmonic mean over directions.", "The distance to the next band is the least at one k-point, among the states within 0.1 eV of the edge.", "Real 4f levels, which are left out, can lie within the gap, and then take the place of a band edge.", "Coordinates of k are in the reciprocal axes of the conventional cell.", "The remaining notes are on the crystal's structure and ground state.", "Pr is calculated as trivalent, with its 4f electrons held in the core, so their moment and levels are left out. Its PAW file is pslibrary's, regenerated with an added f projector that was set by agreement with VASP.", "r²SCAN binds monovalent Cu in oxides too weakly against divalent Cu and the metal, by about 0.1 eV for each Cu atom in our test against measurement. So it makes Cu₂O unstable against CuO and Cu, though the real one is stable. Pr's filled 4f level can really lie above the anions' bands, and narrow the gap greatly.", "r²SCAN puts Cu's and Ag's filled d levels too high, so such a compound's gap is typically 0.8 to 1.5 eV too narrow, and can close."], "caution": "Some of these results are doubtful; see the notes after them.", "values": {"electron_mass_mₑ": 0.64, "electron_masses_by_direction_mₑ": {"in the ab plane": 0.61, "along c": 0.71}, "electron_density_of_states_mass_mₑ": 1.5, "effective_density_of_conduction_states_at_300_K_per_cm3": 4.7e+19, "conduction_bottom_at": "zone-boundary point k = (0.5, 0, 0.5)", "distance_to_the_next_conduction_band_eV": 1.49, "hole_mass_mₑ": 2.1, "hole_masses_by_direction_mₑ": {"in the ab plane": 4.1, "along c": 1.1}, "hole_density_of_states_mass_mₑ": 4.7, "effective_density_of_valence_states_at_300_K_per_cm3": 2.5e+20, "valence_top_at": "zone-boundary point k = (0, 0, 1.5)", "distance_to_the_next_valence_band_eV": 0.0}, "structure": {"cell": {"a": 3.796, "c": 17.014}, "sites": [["Pr", "3a", 0, 0, 0], ["Cu", "3b", 0, 0, 0.5], ["O", "6c", 0, 0, 0.3944]], "relaxed_in": "r²SCAN", "starting_structure": "a measured one from the Crystallography Open Database"}, "ground_state": {"method": "r²SCAN", "program": "our DFT code", "energy_above_hull_meV_per_atom": 35, "magnetic_order_without_4f_moments": "none"}, "notes_on_the_results": {"notes": ["Two bands meet at the valence top.", "HSE06 puts the valence top near k = (0.32, 0.33, 0.6), so the holes' masses may differ from these."]}, "run_times": {"this_property": ["Our DFT code, r²SCAN single point with band energies, 5 runs (4 atoms, 196 k-points): from 6 s (bands at 98 k-points) to 14 s (bands at 320 k-points) on 4 vCPUs (AMD EPYC), summing to 50 s.", "BoltzTraP2, band interpolation and Boltzmann transport (4 atoms, 4 bands, 613 irreducible k-points): 13 s on 4 vCPUs (Intel Xeon).", "Together these used 4.2 vCPU-minutes."]}}